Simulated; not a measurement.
{"formula": "CrGeMoO6", "space_group": "P4_2nm", "property": "refractive index and optical absorption", "method": {"name": "r²SCAN+U by independent particles, moved to HSE06's gap, without excitons, local fields, phonons or spin–orbit coupling", "program": "dft", "known_error": "We have no test on magnets, and in our tests on 54 other crystals with direct gaps over 1.2 eV, it missed the refractive index measured below the gap by 3% on average."}, "notes": ["In a magnet one shift for all transitions is crude, and those within an ion's own shell, which colour many such crystals, are missing.", "The onsets share the error of HSE06's gap. In our tests on 44 magnetic insulators of 3d metals, HSE06 missed the measured gap, mostly an edge of absorption, by 0.7 eV on average, and was usually too wide.", "The remaining notes are on the crystal's structure and ground state.", "The gap in r²SCAN+U may be too narrow, but a U on Mo or W can also open a gap in a crystal that is really a metal.", "r²SCAN+U can choose the wrong magnetic order, or give one to a crystal that really has none."], "caution": "Some of these results are doubtful; see the notes after them.", "values": {"refractive_index_at_long_wavelengths": 2.39, "electronic_permittivity": 5.72, "refractive_index_at_589_nm": 2.58, "refractive_index_at_589_nm_by_polarisation": {"across c": 2.56, "along c": 2.61}, "birefringence_at_long_wavelengths": 0.102, "birefringence_at_589_nm": 0.052, "abbe_number": null, "onset_of_direct_absorption_at_1_per_μm_eV": 2.38, "onset_above_band_gap_eV": 0.18, "onset_of_direct_absorption_at_10_per_μm_eV": 3.08, "direct_absorption_at_589_nm_per_μm": 0, "efficiency_of_an_ideal_solar_cell_0.5_μm_thick_by_direct_absorption_percent": 13.3}, "structure": {"cell": {"a": 4.508, "c": 8.976}, "sites": [["Cr", "2a", 0, 0, 0], ["Ge", "2a", 0, 0, 0.335], ["Mo", "2a", 0, 0, 0.668], ["O", "4c", 0.1919, 0.1919, 0.4967], ["O", "4c", 0.1952, 0.1952, 0.1745], ["O", "4c", 0.2041, 0.2041, 0.8355]], "relaxed_in": "r²SCAN+U (U = 1 eV on Cr and 2.7 eV on Mo)", "starting_structure": "a calculated one from the Alexandria database"}, "ground_state": {"method": "r²SCAN+U", "program": "dft", "energy_above_hull_meV_per_atom": 3, "magnetic_order": "antiferromagnetic"}, "notes_on_the_results": {"notes": ["Every transition is moved up by 0.96 eV, which makes the least direct gap 2.38 eV, as in HSE06. The band gap in HSE06 is 2.20 eV, and without phonons nothing is absorbed between the two.", "The transition across r²SCAN+U's least direct gap, at M, is weak: its Kane energy 2|p|²/m is 0.21 eV, as a mean over polarisations (0.32 across c and 0.00 along c). No transition at that point up to 3.0 eV higher has a mean Kane energy of 1 eV.", "Some polarisation reaches 1 per μm at 2.38 eV, and at 2.66 eV all of them do, a spread of 0.29 eV. By axis, it is first reached at 2.38 eV across c and 2.66 eV along c.", "Up to 9 eV, the mean ε₂, smoothed, has peaks of 3.4 at 3.4 eV and 5.3 at 4.7 eV.", "The mean index rises by 0.1264 from 656 to 486 nm, for an Abbe number of 12.5, which doesn't count, since the crystal absorbs at or near those wavelengths.", "Sunlight (AM1.5G) offers 10.6 mA/cm² above the band gap of 2.20 eV, of which a film 500 nm thick on a mirror, with no reflection at its front, absorbs 7.7 by direct transitions. With only the radiative loss of a perfect absorber with that gap, a film's efficiency would be 13.3%.", "HSE06 can hold up moments and open a false gap in a compound of a 4d or 5d metal that is really a metal, as many ruthenates and molybdates are."]}, "run_times": {"this_property": ["HSE06 single point with band energies (18 atoms, 75 k-points, bands at 6 k-points, spin-polarised): 75 s on 16 vCPUs (AMD EPYC).", "r²SCAN+U single point with independent-particle optics, 2 runs (18 atoms, 192 k-points, spin-polarised): 45 s (1 k-point for the optics, 43 empty bands) and 17 min (65 empty bands) on 16 vCPUs (AMD EPYC).", "Together these used 5.1 vCPU-hours."]}}